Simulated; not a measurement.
{"formula": "Ti6Zn7", "space_group": "R-3m", "property": "orbital make-up of the electronic states", "method": {"name": "r²SCAN, with Löwdin's projections of the states", "program": "our DFT code", "known_error": "In our tests on 61 crystals, our DFT code and VASP agreed within 0.05 eV on a centre and 1 point on a share nine times in ten, but another choice of orbitals often changes a share by 10 to 60% of itself, and typically moves a centre by 0.1 eV, or by 0.3 for an early metal's d and 0.7 for a metal's p."}, "notes": ["Our DFT code projects the states on free atoms' orbitals, made orthogonal by Löwdin's method, and our own script averages over energy, so counts and shares are approximate.", "A shell's centre is the mean energy of the middle 80% of its filled states, over all its element's atoms, and its marks are the means around their 10% and 90% points. Its count includes its share of the bonds, so a formally empty shell has one too.", "In our tests against measurement (in arXiv:1505.05245 and arXiv:2007.11150), r²SCAN put the d states of Zn and Cd 1.6 to 3.2 eV too high.", "Energies are from the Fermi level, and states are counted down to −17 eV. A shell may have gaps between its marks, so its centre is a mean and needn't be a level. Weight in a distant band can pull a mark far out, and the centre too.", "Densities of states are of both spins, and are converged to about 5%, except beside narrow peaks and in dips. Those at the Fermi level are averaged over about 0.1 eV, so beside a steep edge they take in its tail.", "The rest of the states lies in shells that aren't named, such as most elements' outer s, or in no orbital, as between the atoms. Most metals' empty p shells aren't projected on, so their neighbours' counts and shares take in part of that weight.", "The remaining notes are on the crystal's structure and ground state.", "r²SCAN can give a metal moments that are too large, or that the real one lacks, and can choose the wrong order."], "caution": "The crystal's structure or ground state is in some doubt; see the notes after the results.", "structure": {"cell": {"a": 4.999, "c": 27.272}, "sites": [["Ti", "6c", 0, 0, 0.1662], ["Ti", "6c", 0, 0, 0.3508], ["Ti", "6c", 0, 0, 0.4552], ["Zn", "3a", 0, 0, 0], ["Zn", "18h", 0.1647, 0.8353, 0.7428]], "relaxed_in": "r²SCAN", "starting_structure": "a calculated one from the Open Quantum Materials Database"}, "values": {"filled_shells": {"Ti 3d": {"electrons_per_atom": 3.1, "centre_eV": -1.11, "lower_mark_eV": -3.6, "upper_mark_eV": -0.3}, "Zn 3d": {"electrons_per_atom": 9.9, "centre_eV": -7.4, "lower_mark_eV": -8.0, "upper_mark_eV": -6.9}}, "states_at_the_fermi_level_per_eV_per_atom": 0.6, "mean_states_per_eV_per_atom_in_ranges_from_the_fermi_level": {"−1.5 to 0 eV": 0.92, "−0.3 to 0 eV": 0.68, "0 to 0.3 eV": 0.56, "0 to 1.5 eV": 0.68}, "shares_at_the_fermi_level_percent": {"Ti 3d": 75, "Zn 3d": 1, "the rest": 23}, "states_at_the_fermi_level_per_eV_per_atom_of_its_element": {"Ti 3d": 0.97, "Zn 3d": 0.014}}, "ground_state": {"method": "r²SCAN", "program": "our DFT code", "energy_above_hull_meV_per_atom": 17, "magnetic_order": "antiferromagnetic", "kind_of_order_is_decided_in_this_method": false}, "notes_on_the_results": {"notes": ["Within 1.5 eV of the Fermi level the density of states, per eV and atom and averaged over about 0.1 eV, is highest (1.65) at −0.85 eV. It stays above half of that from −1.08 to −0.28 eV. Within 1.5 eV of the Fermi level it is lowest (0.48) at −1.40 eV.", "The remaining notes are on the crystal's structure and ground state.", "The magnetic order is undecided, since the lowest states are too close to rank with confidence."]}, "run_times": {"this_property": ["Our DFT code, r²SCAN single point with density of states (26 atoms, 8×8×8 k-mesh, 15×15×15 k-mesh for the density of states, spin-polarised): 7.7 min on 16 vCPUs (AMD EPYC)."]}}